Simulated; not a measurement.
{"formula": "Cs3MnBr5", "space_group": "I4/mcm", "property": "infrared spectrum", "method": {"name": "r²SCAN+U+rVV10 (U = 1.7 eV on Mn), from the harmonic vibrations at Γ and the Born charges, with those charges from Berry phases, and with the electronic permittivity in HSE06", "program": "dft", "known_error": "In our tests of r²SCAN on 200 measured infrared and Raman lines of 41 crystals, half of the frequencies were within 1.6% and nine in ten within 7%, soft ones worst, but no intensity was compared with a measurement; none of those tests was on a magnet."}, "notes": ["By symmetry, the optical modes are 3A1g + 2B1g + 4B2g + 6Eg, seen in Raman spectra alone; 5A2u + 8Eu, seen in infrared spectra alone; and 2A1u + 3A2g + 3B1u + B2u, seen in neither.", "Only a few kinds of bond are examined in naming a mode's motion, so it may also stretch others.", "The lines are at their harmonic, transverse frequencies. Stability away from Γ wasn't calculated. Intensities are areas, averaged over directions and for a mole of the formula as it's written. A relative one has the largest as 100, and is null where symmetry forbids the line. Brackets give the direction of the field that is absorbed. Only the main shares of the kinetic energy are given.", "The remaining notes are on the crystal's structure and ground state.", "In our tests on five chlorides and bromides, the gap in r²SCAN with a U was up to 1.5 eV too narrow.", "r²SCAN+U+rVV10 can choose the wrong magnetic order, or give one to a crystal that really has none."], "caution": "Some of these results are doubtful; see the notes after them.", "values": {"infrared_active_lines": 13, "strongest_line_cm-1": 228, "its_intensity_km_per_mol": 184, "total_intensity_km_per_mol": 538, "highest_polar_longitudinal_frequency_cm-1": 251, "lines": [{"frequency_cm-1": 24, "symmetry": "Eg", "relative_intensity": null, "raman_active": true, "kinetic_energy": "Br 51%, Cs 36%"}, {"frequency_cm-1": 33, "symmetry": "Eu (⊥ c)", "relative_intensity": 0, "raman_active": false, "kinetic_energy": "Br 66%, Cs 33%", "motion": "turns MnBr₄ groups"}, {"frequency_cm-1": 38, "symmetry": "A2g", "relative_intensity": null, "raman_active": false, "kinetic_energy": "Cs 92%"}, {"frequency_cm-1": 42, "symmetry": "A2u (∥ c)", "relative_intensity": 5, "raman_active": false, "kinetic_energy": "Cs 88%"}, {"frequency_cm-1": 43, "symmetry": "A1u", "relative_intensity": null, "raman_active": false, "kinetic_energy": "Br 100%"}, {"frequency_cm-1": 43, "symmetry": "A2g", "relative_intensity": null, "raman_active": false, "kinetic_energy": "Br 89%", "motion": "turns MnBr₄ groups"}, {"frequency_cm-1": 43, "symmetry": "B2g", "relative_intensity": null, "raman_active": true, "kinetic_energy": "Br 52%, Cs 34%", "motion": "shifts MnBr₄ groups"}, {"frequency_cm-1": 43, "symmetry": "Eg", "relative_intensity": null, "raman_active": true, "kinetic_energy": "Cs 95%"}, {"frequency_cm-1": 44, "symmetry": "B2u", "relative_intensity": null, "raman_active": false, "kinetic_energy": "Br 100%", "motion": "turns MnBr₄ groups"}, {"frequency_cm-1": 45, "symmetry": "Eu (⊥ c)", "relative_intensity": 5, "raman_active": false, "kinetic_energy": "Cs 95%"}, {"frequency_cm-1": 46, "symmetry": "B1u", "relative_intensity": null, "raman_active": false, "kinetic_energy": "Cs 61%, Br 39%"}, {"frequency_cm-1": 47, "symmetry": "A2u (∥ c)", "relative_intensity": 10, "raman_active": false, "kinetic_energy": "Br 95%"}, {"frequency_cm-1": 51, "symmetry": "B1g", "relative_intensity": null, "raman_active": true, "kinetic_energy": "Cs 63%, Br 37%"}, {"frequency_cm-1": 53, "symmetry": "Eu (⊥ c)", "relative_intensity": 0, "raman_active": false, "kinetic_energy": "Br 69%, Cs 26%"}, {"frequency_cm-1": 58, "symmetry": "Eg", "relative_intensity": null, "raman_active": true, "kinetic_energy": "Br 86%", "motion": "turns MnBr₄ groups"}, {"frequency_cm-1": 63, "symmetry": "B1g", "relative_intensity": null, "raman_active": true, "kinetic_energy": "Br 63%, Cs 37%", "motion": "bends MnBr₄ groups"}, {"frequency_cm-1": 64, "symmetry": "A1g", "relative_intensity": null, "raman_active": true, "kinetic_energy": "Cs 88%"}, {"frequency_cm-1": 67, "symmetry": "Eu (⊥ c)", "relative_intensity": 49, "raman_active": false, "kinetic_energy": "Br 51%, Cs 48%"}, {"frequency_cm-1": 67, "symmetry": "Eg", "relative_intensity": null, "raman_active": true, "kinetic_energy": "Br 58%, Cs 40%"}, {"frequency_cm-1": 69, "symmetry": "A1u", "relative_intensity": null, "raman_active": false, "kinetic_energy": "Br 100%", "motion": "bends MnBr₄ groups"}, {"frequency_cm-1": 70, "symmetry": "A2g", "relative_intensity": null, "raman_active": false, "kinetic_energy": "Cs 97%"}, {"frequency_cm-1": 71, "symmetry": "A2u (∥ c)", "relative_intensity": 28, "raman_active": false, "kinetic_energy": "Br 62%, Cs 38%"}, {"frequency_cm-1": 72, "symmetry": "B1u", "relative_intensity": null, "raman_active": false, "kinetic_energy": "Br 62%, Cs 38%", "motion": "bends MnBr₄ groups"}, {"frequency_cm-1": 76, "symmetry": "Eu (⊥ c)", "relative_intensity": 0, "raman_active": false, "kinetic_energy": "Br 83%"}, {"frequency_cm-1": 82, "symmetry": "A1g", "relative_intensity": null, "raman_active": true, "kinetic_energy": "Br 89%", "motion": "bends MnBr₄ groups"}, {"frequency_cm-1": 84, "symmetry": "Eg", "relative_intensity": null, "raman_active": true, "kinetic_energy": "Br 65%, Cs 18%, Mn 16%", "motion": "bends MnBr₄ groups"}, {"frequency_cm-1": 84, "symmetry": "B2g", "relative_intensity": null, "raman_active": true, "kinetic_energy": "Br 54%, Cs 46%"}, {"frequency_cm-1": 88, "symmetry": "A2u (∥ c)", "relative_intensity": 1, "raman_active": false, "kinetic_energy": "Br 55%, Cs 24%, Mn 21%", "motion": "bends MnBr₄ groups"}, {"frequency_cm-1": 89, "symmetry": "Eu (⊥ c)", "relative_intensity": 6, "raman_active": false, "kinetic_energy": "Br 78%"}, {"frequency_cm-1": 90, "symmetry": "Eu (⊥ c)", "relative_intensity": 27, "raman_active": false, "kinetic_energy": "Br 64%, Cs 34%"}, {"frequency_cm-1": 93, "symmetry": "B2g", "relative_intensity": null, "raman_active": true, "kinetic_energy": "Br 60%, Cs 20%, Mn 19%", "motion": "bends MnBr₄ groups"}, {"frequency_cm-1": 171, "symmetry": "A1g", "relative_intensity": null, "raman_active": true, "kinetic_energy": "Br 99%", "motion": "stretches Mn–Br symmetrically"}, {"frequency_cm-1": 171, "symmetry": "B1u", "relative_intensity": null, "raman_active": false, "kinetic_energy": "Br 100%", "motion": "stretches Mn–Br symmetrically"}, {"frequency_cm-1": 228, "symmetry": "Eu (⊥ c)", "relative_intensity": 100, "raman_active": false, "kinetic_energy": "Mn 62%, Br 38%", "motion": "stretches Mn–Br antisymmetrically"}, {"frequency_cm-1": 231, "symmetry": "Eg", "relative_intensity": null, "raman_active": true, "kinetic_energy": "Mn 64%, Br 36%", "motion": "stretches Mn–Br antisymmetrically"}, {"frequency_cm-1": 238, "symmetry": "B2g", "relative_intensity": null, "raman_active": true, "kinetic_energy": "Mn 67%, Br 33%", "motion": "stretches Mn–Br antisymmetrically"}, {"frequency_cm-1": 238, "symmetry": "A2u (∥ c)", "relative_intensity": 59, "raman_active": false, "kinetic_energy": "Mn 67%, Br 33%", "motion": "stretches Mn–Br antisymmetrically"}]}, "structure": {"cell": {"a": 9.447, "c": 15.492}, "sites": [["Cs", "4a", 0, 0, 0.25], ["Cs", "8h", 0.1553, 0.6553, 0], ["Mn", "4b", 0, 0.5, 0.25], ["Br", "4c", 0, 0, 0], ["Br", "16l", 0.15, 0.65, 0.3462]], "relaxed_in": "r²SCAN+U+rVV10 (U = 1.7 eV on Mn)", "starting_structure": "a calculated one from the Materials Project"}, "ground_state": {"method": "r²SCAN+U+rVV10", "program": "dft", "energy_above_hull_meV_per_atom": 13, "magnetic_order": "ferromagnetic", "kind_of_order_is_decided_in_this_method": false}, "notes_on_the_results": {"notes": ["Those differ slightly, which adds to the error of any difference between the runs, and can by itself fail a check.", "The field's k-mesh was a little too coarse. So HSE06's response is corrected by half of the change that PBEsol+U shows from that mesh to a converged one, since HSE06's electronic permittivity changed by about that share in our tests. Uncorrected, the mean electronic permittivity is 2.81. In our tests HSE06's electronic permittivity was 5% below the measured one in MnO, and 7 to 25% below PBEsol+U's in four oxides.", "The Born charges, as means over directions and each element's atoms, are 1.28 for Cs, 1.82 for Mn and −1.13 for Br. A line's dipole needn't follow from the mean Born charges, since their principal values run from −1.59 to −0.83 for Br.", "The remaining notes are on the crystal's structure and ground state.", "The magnetic order is undecided, since the lowest states are too close to rank with confidence.", "The gap depends on the order: in r²SCAN+U+rVV10 and on the same k-points, another state, with opposed spins and no net moment, has a gap that is 0.19 eV wider."]}, "run_times": {"this_property": ["r²SCAN+U+rVV10 finite-difference Γ-point phonons with their ground state (18 atoms, 16 k-points, spin-polarised): 1.7 min on 16 vCPUs (AMD EPYC).", "r²SCAN+U+rVV10 single point with Berry-phase polarisation (18 atoms, 3×3×3 k-mesh, spin-polarised): 21 s on 4 vCPUs (Intel Xeon).", "r²SCAN+U+rVV10 single point with Berry-phase polarisation, 13 runs (18 atoms, 3×3×3 k-mesh, spin-polarised): 8 to 36 s each on 16 vCPUs, summing to 3.5 min.", "HSE06 single point (18 atoms, 9 k-points, spin-polarised): 32 s on 16 vCPUs (AMD EPYC).", "HSE06 DFPT permittivity and Born charges with their ground state (18 atoms, 9 k-points, spin-polarised): 16 min on 32 vCPUs (AMD EPYC).", "PBEsol+U single point, 2 runs (18 atoms, spin-polarised): 14 s (16 k-points) and 27 s (75 k-points) on 4 vCPUs.", "PBEsol+U single point with band energies, 2 runs (18 atoms, 75 k-points, spin-polarised): 13 s (bands at 3 k-points) and 18 s (bands at 32 k-points) on 16 vCPUs (AMD EPYC).", "PBEsol+U DFPT permittivity and Born charges with their ground state (18 atoms, 9 k-points, spin-polarised): 69 s on 16 vCPUs (Intel Xeon).", "PBEsol+U DFPT permittivity and Born charges with their ground state (18 atoms, 16 k-points, further k-points of its own for the field's response, spin-polarised): 45 s on 16 vCPUs (AMD EPYC).", "Together these used 11 vCPU-hours."]}}